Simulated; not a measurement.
{"formula": "Rh2HfIn", "space_group": "I4/mmm", "property": "relaxed structure and formation energy", "method": {"name": "r²SCAN", "program": "dft", "known_error": "On alloys and other crystals with few anions or none in our tests, it missed measured formation enthalpies by 0.05 eV per atom and volumes by 1.5% on average. Its competing phases and elements may have used one too. Put on one zero, their energies agreed within 0.13 meV per atom in nine of ten, but about one magnetic run in fifty ended in another state."}, "notes": ["A learned potential took the relaxation's first steps, and DFT finished it. No distortion of lower symmetry was looked for, except any that an order of spins or orbitals brings, so the crystal may be unstable against one.", "The values with spin–orbit coupling rest on a further run, with no atom moved. All the others leave it out.", "The hull is built from a list of measured and predicted phases of these elements, in the same method. Most of those were relaxed by a learned potential and then loosely by DFT, which in a few left the potential's cell as it was.", "In our tests the cohesive energies of 22 transition metals missed by 0.4 eV per atom on average, and a compound carries its elements' errors in proportion.", "The states at the Fermi level are averaged over about 0.1 eV.", "The formation energy is relative to fcc Rh, hcp Hf and tetragonal In."], "values": {"formation_energy_eV_per_atom": -0.871, "energy_above_hull_meV_per_atom": 0, "cohesive_energy_eV_per_atom": 5.78, "band_gap_eV": 0.0, "states_at_fermi_level_per_eV_per_atom": 0.28, "unenhanced_sommerfeld_coefficient_mJ_per_K2_per_mol_of_atoms": 0.66, "density_g_per_cm3": 12.46, "volume_Å3_per_atom": 16.62, "magnetic_order": "none", "formation_energy_with_spin_orbit_eV_per_atom": -0.874, "band_gap_with_spin_orbit_eV": 0.0, "states_at_fermi_level_with_spin_orbit_per_eV_per_atom": 0.28, "dimensions_of_bonding": 3, "is_polar": false, "nearest_neighbours_Å": {"Rh–Hf": 2.8, "Rh–In": 2.8}, "neighbours": {"Rh": "4 Hf at 2.80 Å, 4 In at 2.80 Å and 4 Rh at 3.08 Å", "Hf": "8 Rh at 2.80 Å and 4 In at 3.08 Å", "In": "8 Rh at 2.80 Å and 4 Hf at 3.08 Å"}, "lowest_mixture_of_other_formulas": [{"formula": "Hf2Rh3In2", "space_group": "R-3m", "share_of_atoms": 0.5, "formation_energy_eV_per_atom": -0.807, "structure_is_from": "Alexandria"}, {"formula": "Hf2Rh5In", "space_group": "Pbam", "share_of_atoms": 0.286, "formation_energy_eV_per_atom": -0.859, "structure_is_by_analogy": true}, {"formula": "HfRh3In2", "space_group": "Cmmm", "share_of_atoms": 0.214, "formation_energy_eV_per_atom": -0.741, "structure_is_from": "Alexandria"}], "energy_above_that_mixture_meV_per_atom": -63}, "structure": {"cell": {"a": 4.354, "c": 7.016}, "sites": [["Rh", "4d", 0, 0.5, 0.25], ["Hf", "2a", 0, 0, 0], ["In", "2b", 0, 0, 0.5]], "relaxed_in": "r²SCAN", "before_relaxation": {"source": "a calculated one from the Open Quantum Materials Database", "space_group": "I4/mmm", "cell": {"a": 4.383, "c": 7.043}, "sites": [["Rh", "4d", 0, 0.5, 0.25], ["Hf", "2a", 0, 0, 0], ["In", "2b", 0, 0, 0.5]]}}, "notes_on_the_results": {"notes": ["Another structure of this formula, one from the Materials Project in space group Fm-3m, lies 24 meV per atom above the crystal.", "The relaxed crystal is itself among the listed phases, one from OQMD.", "No lower state came from starting with parallel spins."]}, "run_times": {"relaxation_and_ground_state": ["The learned potential PET-MAD, first guess at the structure, which DFT may not use (4 atoms): 13 s on 4 vCPUs (AMD EPYC).", "r²SCAN single point, 4 runs (4 atoms): from 7 s (8×8×8 k-mesh, light settings) to 9 s (8×8×8 k-mesh, spin-polarised, light settings) on 4 vCPUs (AMD EPYC), summing to 34 s.", "r²SCAN relaxation (4 atoms, 600 k-points, 4 steps): 12 s on 4 vCPUs (AMD EPYC).", "r²SCAN relaxation (4 atoms, 15×15×15 k-mesh, 5 steps): 12 s on 16 vCPUs (AMD EPYC).", "r²SCAN single point with band energies (4 atoms, 9×9×9 k-mesh, bands at 307 k-points): 16 s on 4 vCPUs (AMD EPYC).", "r²SCAN single point with density of states (4 atoms, 13×13×13 k-mesh): 14 s on 4 vCPUs (AMD EPYC).", "r²SCAN+SOC single point with density of states (4 atoms, 13×13×13 k-mesh): 16 s on 16 vCPUs (AMD EPYC).", "Together these used 13 vCPU-minutes."]}}